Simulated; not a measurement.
{"material": "amorphous Ti₅₃Ta₄₇", "family": "amorphous metals", "design": {"base": "Ti", "second": "Ta", "second_percent": 47, "third": null, "third_percent": 0, "fourth": null, "fourth_percent": 0}, "nominal_atomic_percent": {"Ta": 47.0, "Ti": 53.0}, "method": "One cell of this glass, which learned potentials quenched from the melt and DFT then relaxed. One cell's values scatter about the glass's. So fast a quench leaves more disorder than a real glass has, and the composition may really crystallise or unmix. VASP then calculated the cells in r²SCAN at one k-point, without spin. A cell counts as relaxed if no force is over 0.15 eV/Å. For the moduli, our DFT code relaxed the atoms of this cell further, to a tolerance of 0.01 eV/Å, in r²SCAN at one k-point, at VASP's volume and with spin treated as in VASP. No atom moved by more than 0.08 Å. Our DFT code then relaxed the atoms again under each of six strains, at ±1%. A cell gives no moduli if an atom then moves by over 0.15 Å. One k-point is coarse for a metal, so a finer mesh could move the moduli either way. The moduli are Voigt's averages, an upper bound. Neighbours are counted within the mean of their solid-angle shells, and their means are over the atoms. The mean bond length averages each kind of bond's median. The formation energy is from the elements' crystals and molecules, whose runs had their own cutoff and k-meshes, with no correction.", "check_against_measurements": {"summary": "Against measurements on amorphous metals, this method's mean error, and its root-mean-square error in a change, were: density 3% high and 9% (31 cases); Young's modulus 9% low and 17% (58 cases, and 2 with no value). Over amorphous materials of all sorts, they were 1% high and 2% for 50 bond lengths, and 1% high and 13% for 53 coordination numbers. No formation energy or thermal conductivity was compared. Magnetisations were compared almost only for alloys rich in Fe, Co and Ni. The spins start parallel, so a dilute alloy can keep a moment here and really be no ferromagnet, as Co₄₅Y₅₅ did, with 0.12 T. Moduli for which DFT relaxed the atoms under strain, as here, weren't compared with measurements. In those that were, a learned potential proposed how the atoms shift, which relaxes them less fully, and so gives stiffer values. So this record's method is probably further below measured moduli, on average, than that comparison shows.", "properties": {"density": {"bar": "missed, with an error in a change of 9%, against a bar of 5.5% and 80% for predicting no change", "least_change_taken_as_resolved": "10%"}, "Young's modulus": {"bar": "unchecked", "least_change_taken_as_resolved": "22%"}}}, "atoms_in_the_cell": {"Ta": 48, "Ti": 54}, "density_g_per_cm3": 10.306, "youngs_modulus_gpa": 83.533, "mean_coordination": 12.412, "mean_bond_length_angstrom": 2.929, "formation_energy_ev_per_atom": 0.15, "bulk_modulus_gpa": 142.552, "shear_modulus_gpa": 29.783, "failures": [], "structure_from_the_learned_potential": {"cubic_cell_side_angstrom": 12.237, "positions_angstrom": {"Ta": [[7.335, 11.648, 0.286], [11.023, 3.896, 5.58], [11.664, 2.797, 7.999], [0.41, 10.014, 2.793], [5.706, 12.194, 3.119], [7.729, 8.454, 8.487], [7.387, 6.106, 3.743], [8.747, 1.846, 11.736], [8.604, 3.666, 4.162], [4.221, 11.858, 5.945], [0.044, 4.954, 10.005], [1.493, 7.234, 11.844], [8.512, 8.595, 4.872], [3.817, 3.181, 1.477], [11.616, 9.484, 0.22], [6.563, 3.011, 8.039], [2.395, 6.349, 9.129], [6.992, 0.246, 7.483], [4.018, 7.646, 0.989], [3.94, 2.722, 6.507], [6.285, 1.676, 5.304], [11.352, 0.573, 6.251], [0.446, 12.17, 0.547], [2.279, 9.944, 0.606], [9.118, 3.694, 9.162], [10.314, 6.384, 4.458], [2.704, 10.573, 8.141], [3.249, 0.453, 1.101], [10.055, 8.72, 2.52], [0.066, 7.177, 2.208], [8.809, 9.275, 12.142], [12.234, 0.254, 9.181], [1.276, 2.692, 2.398], [4.973, 6.45, 10.765], [6.178, 8.946, 10.924], [11.805, 5.993, 7.205], [2.058, 2.821, 9.253], [1.503, 10.678, 5.453], [6.692, 1.2, 10.164], [5.66, 5.29, 1.047], [5.112, 10.211, 1.138], [7.815, 10.408, 2.784], [9.768, 6.46, 9.265], [1.819, 0.844, 7.147], [0.177, 4.777, 0.529], [8.934, 2.285, 6.575], [5.488, 10.287, 8.258], [8.083, 3.806, 1.392]], "Ti": [[4.724, 6.261, 3.522], [2.498, 8.008, 3.543], [6.917, 7.899, 1.483], [4.682, 7.642, 8.257], [4.339, 0.9, 8.509], [3.295, 10.728, 3.292], [9.506, 0.897, 8.888], [10.294, 11.721, 11.223], [10.666, 10.618, 4.674], [8.167, 1.23, 2.419], [3.467, 1.431, 3.886], [2.329, 0.172, 10.511], [3.518, 6.237, 6.099], [5.96, 3.408, 3.243], [1.056, 2.547, 5.095], [2.399, 5.526, 1.96], [7.823, 10.949, 9.848], [0.842, 10.104, 10.328], [4.819, 11.467, 10.89], [6.048, 1.827, 0.721], [10.188, 8.125, 7.082], [9.333, 6.179, 1.69], [1.59, 2.412, 11.943], [3.289, 4.075, 4.249], [3.406, 8.895, 10.439], [0.042, 7.739, 9.325], [6.626, 10.463, 5.567], [0.913, 5.651, 4.58], [11.188, 4.348, 2.863], [4.375, 4.544, 8.655], [10.863, 7.022, 11.756], [9.211, 10.733, 7.227], [6.072, 4.63, 5.823], [3.895, 9.082, 5.903], [10.201, 9.367, 9.679], [2.897, 4.79, 11.392], [10.846, 2.215, 1.163], [12.199, 8.297, 4.906], [11.335, 2.25, 10.709], [12.043, 10.289, 7.526], [10.677, 1.65, 3.831], [8.762, 5.486, 6.622], [9.864, 4.469, 11.681], [5.564, 8.891, 3.66], [7.843, 6.506, 11.382], [10.227, 11.519, 1.81], [6.932, 5.78, 8.67], [1.672, 8.092, 7.076], [1.726, 4.361, 7.12], [6.339, 7.455, 6.1], [6.685, 3.935, 10.914], [8.576, 0.089, 4.927], [0.801, 0.275, 3.49], [4.208, 2.302, 10.93]]}}, "structure_relaxed_by_dft": {"cubic_cell_side_angstrom": 12.2, "positions_angstrom": {"Ta": [[7.158, 11.757, 0.422], [11.212, 3.676, 5.298], [11.696, 2.791, 7.96], [0.327, 10.176, 2.749], [5.737, 0.032, 3.052], [7.805, 8.417, 8.419], [7.536, 6.029, 3.758], [8.714, 1.847, 11.87], [8.452, 3.507, 4.439], [4.195, 11.809, 5.907], [0.026, 4.951, 9.999], [1.519, 7.259, 11.84], [8.437, 8.504, 5.012], [3.47, 2.898, 1.6], [11.512, 9.493, 0.252], [6.655, 3.035, 7.974], [2.336, 6.176, 9.089], [6.968, 0.203, 7.574], [3.998, 7.594, 0.981], [4.033, 2.728, 6.473], [6.337, 1.583, 5.347], [11.349, 0.366, 6.37], [0.149, 12.16, 0.229], [2.214, 10.007, 0.625], [9.189, 3.779, 9.088], [10.321, 6.451, 4.559], [2.771, 10.579, 8.166], [3.792, 0.243, 0.74], [10.011, 8.707, 2.584], [0.154, 7.281, 2.194], [8.63, 9.269, 12.168], [11.972, 0.106, 9.195], [0.818, 3.106, 2.779], [4.987, 6.336, 10.71], [6.151, 8.798, 10.765], [11.74, 5.846, 7.183], [2.023, 2.919, 9.325], [1.428, 11.044, 5.21], [6.61, 1.323, 10.27], [5.387, 5.05, 1.009], [5.167, 9.994, 1.034], [7.748, 10.306, 2.779], [9.801, 6.479, 9.252], [1.899, 0.867, 7.345], [0.247, 4.804, 0.658], [9.163, 2.222, 6.622], [5.525, 10.022, 8.041], [7.98, 4.085, 1.487]], "Ti": [[4.819, 6.254, 3.549], [2.543, 8.017, 3.449], [6.81, 7.674, 1.523], [4.527, 7.504, 8.143], [4.338, 0.94, 8.508], [3.356, 10.669, 3.217], [9.36, 1.013, 8.94], [9.966, 11.678, 11.191], [10.504, 10.357, 4.774], [8.177, 1.411, 2.499], [3.677, 1.441, 3.959], [2.288, 0.226, 10.408], [3.398, 6.218, 5.939], [5.875, 3.4, 3.35], [1.231, 1.969, 5.172], [2.573, 5.555, 1.951], [7.609, 10.968, 9.906], [0.86, 10.141, 10.325], [4.776, 11.233, 10.622], [6.051, 2.109, 0.894], [10.291, 8.139, 7.088], [9.24, 6.495, 1.419], [1.495, 2.389, 12.081], [3.129, 4.041, 4.251], [3.325, 8.72, 10.347], [0.095, 7.773, 9.317], [6.675, 10.578, 5.46], [0.82, 5.613, 4.329], [10.561, 4.551, 2.691], [4.404, 4.488, 8.589], [10.965, 7.006, 11.692], [9.199, 10.774, 7.353], [6.007, 4.758, 5.872], [3.67, 9.115, 5.817], [10.161, 9.396, 9.668], [2.864, 4.778, 11.445], [10.777, 2.187, 1.317], [0.176, 8.339, 4.897], [11.328, 2.251, 10.7], [12.162, 10.169, 7.454], [11.12, 1.071, 3.765], [8.76, 5.535, 6.7], [9.869, 4.452, 11.679], [5.52, 8.902, 3.682], [7.801, 6.546, 11.286], [9.995, 11.5, 1.846], [6.896, 5.784, 8.647], [1.665, 7.955, 7.157], [1.706, 4.236, 6.976], [6.26, 7.463, 6.096], [6.736, 4.007, 10.854], [8.658, 0.087, 4.851], [1.511, 0.408, 2.542], [4.193, 2.463, 10.918]]}}, "run_times": ["tight r²SCAN relaxation in our DFT code, 4 runs (98 to 102 atoms): 40 to 134 s each on 16 vCPUs (AMD EPYC, Intel Xeon).", "r²SCAN relaxations in our DFT code at a strain of each sign, 15 runs (98 to 102 atoms): 83 to 334 s each on 16 vCPUs (AMD EPYC, Intel Xeon)."]}